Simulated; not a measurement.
{"material": "amorphous SiO₂/largely crystalline HfO₂ with an oxide layer of 75% Ce and 25% Tc", "family": "dipole layers between amorphous silica and largely crystalline hafnia", "design": {"dopant": "Ce", "codopant": "Tc", "share": 25}, "added_cations_1e14_per_cm2": {"Ce": 5.44, "Tc": 1.81}, "method": "Learned potentials made this structure. NEP89 quenched the two films, and PET-MAD relaxed them, and then, with every mass set to 25 u, melted the middle of the stack at 5000 K, held it at 3200 K for 4.5 ps, cooled it to 1400 K in 9 ps and then to 100 K, and relaxed it. r²SCAN at 500 eV (PAW, Γ point, dipole correction) then relaxed it for up to 12 steps, towards 0.12 eV/Å. Atoms tagged 0 stayed where the potentials put them, and those tagged 2 moved as one body. The undoped stacks' and crystalline oxides' values were calculated beforehand in the DFT code, with the same PAW files. A threshold shift is the vacuum step of a blank, which is the same stack with a layer of HfO₂, less this stack's. In trials with Tc alone, no chain of bonds joined the silica to the hafnia in 8 of 11 cells. The shift of such a cell is that of two separate faces with the oxide between them, and not of a bonded gate stack.", "check_against_measurements": "This method missed its check: for six elements, differences between mean shifts were 0.32 V off, where 0.25 was allowed and predicting no change gives 0.44. That supports a large change's direction, and not its size. The other quantities are unchecked. No measured shift was compared for Ce. No measured shift was compared for Tc.", "limits": "There is no silicon channel, gate metal or fixed charge, and the layer was put at the interface by hand. The potentials have no explicit long-range electrostatics. PET-MAD's energies favour large dipoles more than r²SCAN's do, so it probably exaggerates differences between layers. The slab's free faces can set its gap. The melt's height is fixed by an assumed volume for each oxide, which the added thickness mostly repeats.", "note": "This is one small glass. Its step scatters from glass to glass by 0.6 to 1.2 V, depending on the layer, so only the mean of many is a prediction. A state's shares are as the DFT code divides it among the atoms, and another division would give other shares.", "zero_of_the_shifts": "The blank only adds HfO₂ to HfO₂, which should shift nothing, yet its vacuum step lies 0.26 ± 0.05 V from that of the stack with no layer, for an unknown cause. So the zero of these shifts is unsure by about that much, and those from the blank were mostly more negative than the measured ones.", "threshold_shift_of_all_cells_V": {"mean": -0.52, "standard_error": 0.061, "cells": 114, "mean_from_the_stack_with_no_layer": -0.253}, "r2SCAN": {"vacuum_step_hafnia_less_silica_eV": 0.019, "slab_gap_eV": 0.218, "highest_filled_state_shares": {"O": 0.95, "Si": 0.0, "Hf": 0.05, "Ce": 0.0, "Tc": 0.0}, "lowest_empty_state_shares": {"O": 0.04, "Si": 0.0, "Hf": 0.0, "Ce": 0.95, "Tc": 0.0}, "threshold_shift_V": -1.859, "largest_force_left_eV_per_angstrom": 0.117, "dopants": {"Ce": {"effective_coordination_number": 4.44, "oxygen_bond_angstrom": 2.197, "share_of_its_oxygens_on_Si": 0.52, "share_of_its_oxygens_on_Hf": 0.34}, "Tc": {"effective_coordination_number": 4.18, "oxygen_bond_angstrom": 1.74, "share_of_its_oxygens_on_Si": 0.0, "share_of_its_oxygens_on_Hf": 0.22}}, "Si_O_Si_bridges": 39, "oxygens_on_one_Si": 18, "O_O_bonds": 0}, "structure_from_the_learned_potentials": {"cell_angstrom": [10.5, 10.5, 30.0], "elements": "O Si O Si O O Si Si O Si O Si O O O O Si O O O O Si Si O O O Si O O O O O Si O O O O Si O O O O Si O O Si Si Si O O O Si O O Si O O O O O O Si Si O O O O O Si Si Si Si O Hf O O Hf O O O Hf Hf O O O Hf O Hf O Hf O O Hf O O O O Hf O O O O O Hf Hf O O Hf Hf O O Hf Hf O Hf O O Hf O O O O O O O O Hf O Hf O Hf O O O O O O Hf O O O Hf Hf Hf O O O Ce Ce O O O O Ce O O O Ce O O Tc O O O O O O Ce O Tc Ce", "tags": "001110000111110001010111100110010101011101101011111100110110000000000011112222222112121111212222121111112121222222222121111222211122121211112111111111111111111111111111111", "positions_angstrom": [[10.264, 2.8, 5.322], [2.263, 7.018, 6.866], [7.661, 9.123, 14.609], [7.895, 8.988, 11.396], [3.859, 6.561, 10.729], [3.798, 2.827, 8.111], [10.419, 5.594, 7.362], [8.931, 3.667, 5.831], [3.517, 6.931, 5.863], [1.344, 8.142, 15.358], [5.556, 1.701, 9.857], [4.158, 2.559, 9.657], [2.842, 5.651, 19.084], [4.831, 9.885, 10.736], [2.628, 7.058, 8.447], [5.298, 7.05, 7.687], [6.586, 6.3, 8.279], [1.834, 5.249, 13.395], [7.691, 7.498, 8.344], [8.43, 7.48, 10.791], [1.378, 5.684, 6.683], [1.737, 1.499, 11.476], [5.263, 9.758, 12.324], [9.182, 2.516, 9.846], [0.766, 0.374, 10.827], [4.754, 1.205, 6.17], [3.985, 2.627, 6.507], [7.374, 10.077, 10.245], [2.174, 0.984, 12.942], [5.816, 10.239, 8.14], [1.142, 0.468, 5.952], [0.757, 7.738, 16.85], [9.658, 3.0, 8.392], [4.161, 9.281, 13.395], [2.437, 2.69, 5.958], [5.9, 6.88, 15.141], [10.167, 6.987, 8.138], [5.031, 5.419, 10.767], [4.386, 4.025, 10.242], [6.538, 8.729, 12.27], [7.506, 3.908, 5.044], [9.842, 8.986, 9.705], [5.904, 0.084, 9.724], [3.308, 9.922, 7.262], [0.744, 2.806, 11.573], [5.055, 7.336, 6.1], [0.841, 9.592, 9.878], [9.072, 7.657, 9.208], [6.253, 5.799, 9.765], [9.041, 9.593, 12.356], [8.729, 2.552, 12.472], [8.946, 3.244, 13.994], [1.452, 8.335, 6.358], [1.031, 9.946, 8.359], [2.44, 7.093, 10.092], [2.952, 1.815, 10.438], [5.306, 8.948, 5.876], [1.197, 6.336, 10.842], [9.932, 4.507, 14.08], [5.923, 6.235, 5.234], [10.247, 4.506, 8.544], [1.723, 9.815, 6.937], [6.281, 4.722, 5.806], [6.855, 5.044, 7.295], [4.933, 3.802, 5.878], [8.547, 2.899, 7.213], [9.44, 5.187, 6.14], [0.447, 2.175, 7.807], [0.943, 2.064, 6.237], [4.836, 10.209, 6.835], [4.826, 2.527, 16.575], [9.686, 3.145, 11.261], [0.387, 6.471, 19.182], [6.158, 1.069, 20.727], [0.673, 6.374, 24.892], [0.668, 8.815, 24.954], [9.422, 2.428, 24.531], [2.418, 6.423, 22.933], [4.168, 6.372, 24.89], [2.42, 1.175, 22.949], [2.419, 7.669, 24.523], [2.499, 1.062, 20.75], [4.296, 0.965, 16.543], [9.419, 9.148, 23.14], [7.788, 10.334, 21.301], [5.922, 2.427, 24.531], [9.675, 2.07, 14.876], [0.835, 10.073, 17.627], [0.43, 7.881, 21.195], [7.418, 3.736, 18.503], [5.916, 6.427, 22.933], [1.688, 9.773, 15.555], [0.672, 5.01, 23.415], [2.42, 3.893, 23.134], [7.67, 8.816, 24.956], [0.67, 3.572, 24.95], [2.084, 2.778, 19.933], [9.419, 7.671, 24.524], [4.536, 2.232, 20.42], [2.666, 7.279, 15.168], [8.479, 7.012, 16.607], [3.541, 8.112, 17.809], [4.191, 10.38, 21.244], [4.206, 9.065, 19.465], [4.17, 10.262, 23.432], [8.456, 7.902, 20.274], [9.422, 6.423, 22.937], [1.986, 6.606, 20.761], [7.671, 10.263, 23.434], [5.921, 3.898, 23.136], [7.671, 1.13, 24.908], [2.42, 2.425, 24.532], [0.67, 10.262, 23.432], [9.424, 3.893, 23.132], [7.673, 5.01, 23.413], [0.673, 1.128, 24.908], [4.168, 8.814, 24.952], [3.724, 3.821, 19.516], [4.171, 1.128, 24.907], [8.241, 6.649, 13.909], [4.119, 5.081, 21.261], [9.672, 9.984, 16.238], [6.557, 8.716, 16.783], [5.921, 9.152, 23.144], [7.673, 3.572, 24.946], [5.92, 1.179, 22.949], [5.919, 7.67, 24.523], [0.278, 8.036, 14.127], [9.66, 9.468, 20.861], [0.76, 0.117, 21.318], [4.17, 5.009, 23.415], [2.419, 9.148, 23.141], [7.593, 5.37, 21.325], [9.421, 1.174, 22.951], [0.642, 5.157, 21.36], [7.668, 6.375, 24.886], [7.403, 2.357, 19.843], [5.798, 6.132, 20.731], [9.822, 9.82, 18.902], [9.209, 3.879, 17.172], [4.169, 3.571, 24.948], [10.024, 5.91, 17.544], [0.304, 3.059, 16.336], [9.445, 6.199, 20.738], [5.561, 0.803, 12.891], [1.975, 2.948, 14.948], [7.414, 3.523, 14.407], [5.983, 3.029, 12.974], [3.072, 6.302, 17.048], [5.697, 5.024, 12.191], [6.328, 2.826, 17.088], [8.598, 5.417, 18.974], [3.948, 5.109, 14.987], [9.78, 10.213, 14.289], [2.405, 10.256, 19.101], [3.592, 3.374, 12.647], [5.783, 4.737, 19.219], [10.298, 6.21, 12.515], [2.045, 8.653, 10.413], [1.108, 4.908, 16.753], [2.936, 4.121, 14.05], [5.854, 7.674, 19.477], [3.853, 3.514, 17.458], [0.824, 1.505, 17.348], [9.432, 4.736, 11.316], [3.623, 7.751, 20.79], [5.876, 10.309, 19.185], [3.558, 0.457, 14.583], [4.681, 2.708, 14.887], [7.452, 7.51, 15.185], [7.487, 8.858, 18.43]]}, "structure_after_r2SCAN": {"cell_angstrom": [10.5, 10.5, 30.0], "elements": "O Si O Si O O Si Si O Si O Si O O O O Si O O O O Si Si O O O Si O O O O O Si O O O O Si O O O O Si O O Si Si Si O O O Si O O Si O O O O O O Si Si O O O O O Si Si Si Si O Hf O O Hf O O O Hf Hf O O O Hf O Hf O Hf O O Hf O O O O Hf O O O O O Hf Hf O O Hf Hf O O Hf Hf O Hf O O Hf O O O O O O O O Hf O Hf O Hf O O O O O O Hf O O O Hf Hf Hf O O O Ce Ce O O O O Ce O O O Ce O O Tc O O O O O O Ce O Tc Ce", "tags": "001110000111110001010111100110010101011101101011111100110110000000000011112222222112121111212222121111112121222222222121111222211122121211112111111111111111111111111111111", "positions_angstrom": [[10.264, 2.8, 5.322], [2.263, 7.018, 6.866], [7.603, 9.258, 14.502], [7.873, 8.956, 11.354], [3.843, 6.546, 10.732], [3.798, 2.827, 8.111], [10.419, 5.594, 7.362], [8.931, 3.667, 5.831], [3.517, 6.931, 5.863], [1.384, 8.075, 15.253], [5.545, 1.696, 9.862], [4.149, 2.556, 9.656], [2.776, 5.494, 19.004], [4.804, 9.851, 10.67], [2.628, 7.058, 8.447], [5.298, 7.05, 7.687], [6.586, 6.3, 8.279], [1.752, 5.24, 13.374], [7.691, 7.498, 8.344], [8.428, 7.456, 10.756], [1.378, 5.684, 6.683], [1.718, 1.495, 11.455], [5.233, 9.705, 12.252], [9.171, 2.498, 9.834], [0.748, 0.372, 10.809], [4.754, 1.205, 6.17], [3.985, 2.627, 6.507], [7.364, 10.078, 10.23], [2.154, 0.978, 12.916], [5.816, 10.239, 8.14], [1.142, 0.468, 5.952], [0.716, 7.679, 16.709], [9.658, 3.0, 8.392], [4.112, 9.217, 13.29], [2.437, 2.69, 5.958], [5.893, 6.91, 14.866], [10.167, 6.987, 8.138], [5.021, 5.413, 10.763], [4.382, 4.019, 10.239], [6.501, 8.674, 12.188], [7.506, 3.908, 5.044], [9.825, 8.992, 9.682], [5.897, 0.084, 9.712], [3.308, 9.922, 7.262], [0.729, 2.806, 11.554], [5.055, 7.336, 6.1], [0.827, 9.583, 9.874], [9.076, 7.656, 9.192], [6.241, 5.796, 9.761], [9.036, 9.538, 12.293], [8.725, 2.53, 12.446], [8.931, 3.219, 13.966], [1.452, 8.335, 6.358], [1.031, 9.946, 8.359], [2.421, 7.074, 10.089], [2.939, 1.81, 10.424], [5.306, 8.948, 5.876], [1.166, 6.307, 10.787], [9.822, 4.548, 13.981], [5.923, 6.235, 5.234], [10.247, 4.506, 8.544], [1.723, 9.815, 6.937], [6.281, 4.722, 5.806], [6.855, 5.044, 7.295], [4.933, 3.802, 5.878], [8.547, 2.899, 7.213], [9.44, 5.187, 6.14], [0.447, 2.175, 7.807], [0.943, 2.064, 6.237], [4.836, 10.209, 6.835], [4.805, 2.438, 16.517], [9.67, 3.148, 11.243], [0.345, 6.387, 19.023], [6.122, 0.926, 20.632], [0.641, 6.219, 24.76], [0.636, 8.66, 24.821], [9.391, 2.272, 24.398], [2.387, 6.268, 22.801], [4.136, 6.218, 24.758], [2.388, 1.02, 22.817], [2.387, 7.514, 24.39], [2.474, 0.944, 20.652], [4.242, 0.885, 16.498], [9.387, 8.993, 23.008], [7.742, 10.188, 21.137], [5.89, 2.272, 24.399], [9.708, 2.066, 14.824], [0.895, 9.89, 17.588], [0.416, 7.768, 21.064], [7.361, 3.648, 18.45], [5.884, 6.272, 22.8], [1.742, 9.69, 15.488], [0.64, 4.855, 23.283], [2.388, 3.738, 23.002], [7.639, 8.661, 24.823], [0.638, 3.417, 24.817], [2.027, 2.641, 19.801], [9.388, 7.516, 24.391], [4.467, 2.056, 20.311], [2.682, 7.18, 15.098], [8.425, 6.982, 16.503], [3.397, 8.021, 17.775], [4.161, 10.199, 21.117], [4.203, 8.913, 19.404], [4.138, 10.107, 23.299], [8.44, 7.796, 20.14], [9.391, 6.268, 22.804], [1.948, 6.487, 20.682], [7.639, 10.108, 23.301], [5.89, 3.743, 23.004], [7.639, 0.975, 24.776], [2.389, 2.27, 24.399], [0.638, 10.107, 23.3], [9.392, 3.738, 23.0], [7.642, 4.855, 23.28], [0.642, 0.973, 24.776], [4.136, 8.659, 24.819], [3.681, 3.67, 19.445], [4.139, 0.973, 24.774], [8.338, 6.851, 13.844], [4.101, 4.878, 21.14], [9.679, 9.889, 16.123], [6.52, 8.643, 16.619], [5.889, 8.997, 23.012], [7.642, 3.417, 24.814], [5.889, 1.024, 22.817], [5.887, 7.515, 24.39], [0.365, 8.026, 13.983], [9.641, 9.368, 20.755], [0.737, -0.01, 21.183], [4.138, 4.854, 23.282], [2.387, 8.993, 23.008], [7.539, 5.261, 21.176], [9.389, 1.019, 22.818], [0.616, 5.045, 21.205], [7.636, 6.22, 24.754], [7.331, 2.251, 19.767], [5.709, 6.038, 20.617], [9.821, 9.682, 18.778], [9.186, 3.727, 17.135], [4.138, 3.416, 24.815], [9.945, 5.832, 17.42], [0.309, 2.929, 16.373], [9.394, 6.078, 20.609], [5.54, 0.74, 12.821], [1.924, 2.897, 14.9], [7.387, 3.43, 14.386], [5.929, 2.984, 12.976], [3.01, 6.172, 17.008], [5.69, 4.985, 12.18], [6.307, 2.698, 17.023], [8.529, 5.35, 18.831], [3.924, 5.001, 14.936], [9.77, 10.178, 14.224], [2.393, 10.108, 19.032], [3.565, 3.371, 12.628], [5.719, 4.646, 19.089], [10.22, 6.237, 12.49], [2.014, 8.632, 10.423], [1.056, 4.823, 16.652], [2.837, 4.098, 14.005], [5.858, 7.544, 19.269], [3.812, 3.424, 17.357], [0.864, 1.321, 17.262], [9.392, 4.73, 11.265], [3.756, 7.474, 20.683], [5.847, 10.172, 19.058], [3.548, 0.357, 14.544], [4.682, 2.596, 14.833], [7.385, 7.63, 15.111], [7.465, 8.756, 18.361]]}, "run_times": ["melt and quench of 2 cells with the learned potential PET-MAD, 64 runs (171 atoms): 2,659 to 7,281 s each on 4 vCPUs (AMD EPYC, Intel Xeon).", "r²SCAN relaxation, 127 runs (171 atoms): 703 to 15,956 s each on 16 vCPUs (AMD EPYC, Intel Xeon).", "HSE06 single point, 4 runs (171 atoms): 905 to 3,491 s each on 16 vCPUs (AMD EPYC, Intel Xeon).", "r²SCAN relaxation, with no result as it passed its time limit: 21,604 s on 16 vCPUs (AMD EPYC)."]}